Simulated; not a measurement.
{"formula": "In2Te5", "space_group": "Cc", "property": "spin–orbit splittings at the band edges", "method": {"name": "r²SCAN with spin–orbit coupling", "program": "dft", "known_error": "In our tests on 11 semiconductors with no atom heavier than tellurium, r²SCAN's split-off energies were typically 5% under the measured ones (in Carrier and Wei, arXiv:cond-mat/0403409), while its gaps are usually too narrow, and its spin splittings have had only one test against measurement (Sakano et al., arXiv:1205.3005)."}, "notes": ["The bands, and so the gap, were made self-consistent with spin–orbit coupling, with no atom moved.", "Coordinates of k are in the reciprocal axes of the conventional cell.", "The remaining notes are on the crystal's structure and ground state.", "Without spin–orbit coupling, a narrow gap in r²SCAN+rVV10 of a compound of Sb, Te, Hg or Tl can be too wide as well as too narrow."], "structure": {"cell": {"a": 4.333, "b": 16.617, "c": 13.64, "beta": 91.17}, "sites": [["In", "4a", 0, 0.0026, 0], ["In", "4a", 0.0111, 0.3845, 0.1692], ["Te", "4a", 0.0116, 0.0102, 0.7115], ["Te", "4a", 0.024, 0.3065, 0.5897], ["Te", "4a", 0.4674, 0.3408, 0.4366], ["Te", "4a", 0.4879, 0.2701, 0.7404], ["Te", "4a", 0.4957, 0.1026, 0.458]], "relaxed_in": "r²SCAN+rVV10", "starting_structure": "a calculated one from the Materials Project"}, "values": {"r²SCAN_gap_without_the_coupling_eV": 1.06, "r²SCAN_gap_with_the_coupling_eV": 0.96, "valence_top_at": "near k = (0.01, 1, −0.04)", "conduction_bottom_at": "near k = (0.01, 0, 0.25)", "valence_spin_splitting_meV": 27, "valence_spin_splitting_coefficient_α_eV_Å": 0.64, "conduction_spin_splitting_meV": 82}, "ground_state": {"method": "r²SCAN+rVV10", "program": "dft", "energy_above_hull_meV_per_atom": 0, "magnetic_order": "none"}, "notes_on_the_results": {"notes": ["Without the coupling, neither edge is a threefold level that lies clear of the other bands, so no split-off energy is given.", "Spins at the valence edge: the band's two branches lie 27 meV apart. The edge lies 0.028 Å⁻¹ from the zone-boundary point k = (0, 1, 0), where time reversal makes them meet, and 9.6 meV higher than the band there. Near that point they part by 2αk, with a linear coefficient α of 0.64 eV Å roughly along [1 0 0], 0.10 along [0 1 0], and next to nothing at right angles to both. The spins keep mostly to one axis, along [0 1 0]. Their component along it makes up 97% of their squared length, with each direction of k weighted by its splitting squared. By the same measure, Rashba's pattern makes up 36%.", "Spins at the conduction edge: the band's two branches lie 82 meV apart. The edge lies 0.117 Å⁻¹ from the zone-boundary point k = (0, 0, 0.5), where time reversal makes them meet, and 100 meV lower than the band there. That is more than the splitting, so the edge has been moved by something else, and no linear coefficient describes it. Close to that point the band's branches part by 2αk, with α of 1.51 eV Å along [3 0 −2], 0.49 roughly along [3 0 1], and next to nothing at right angles to both, which doesn't count as the edge's."]}, "run_times": {"this_property": ["r²SCAN single point (14 atoms, 24 k-points): 15 s on 4 vCPUs (AMD EPYC).", "r²SCAN single point (14 atoms, 96 k-points): 16 s on 16 vCPUs (AMD EPYC).", "r²SCAN single point with band energies, 3 runs (14 atoms, 24 k-points): from 15 s (bands at 51 k-points) to 18 s (bands at 67 k-points) on 16 vCPUs (AMD EPYC), summing to 50 s.", "r²SCAN+SOC single point with band energies (14 atoms, 24 k-points, with a search for the band edges over many further k-points): 90 s on 16 vCPUs (AMD EPYC).", "Together these used 43 vCPU-minutes."]}}